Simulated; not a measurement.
{"formula": "CaZrV2O8", "space_group": "I-4m2", "property": "band gap under pressure", "method": {"name": "r²SCAN, from cells of slightly less and more volume with the shape and atoms relaxed, at 0 K", "program": "dft", "known_error": "In our tests of r²SCAN on nine mostly stiff crystals without moments, the gap's dE/d ln V was on average 1.0 eV from the measured one and its dE/dP 7 meV per GPa, though a soft crystal's error per GPa can be many times that."}, "notes": ["The remaining notes are on the crystal's structure and ground state.", "In our tests on thirteen oxides of pentavalent V, the gap in r²SCAN was from 13% narrower than the measured one to 30% wider, and more often wider."], "caution": "Some of these results are doubtful; see the notes after them.", "structure": {"cell": {"a": 7.011, "c": 6.143}, "sites": [["Ca", "2a", 0, 0, 0], ["Zr", "2c", 0, 0.5, 0.25], ["V", "2b", 0, 0, 0.5], ["V", "2d", 0, 0.5, 0.75], ["O", "8i", 0.1964, 0, 0.6649], ["O", "8i", 0.3219, 0, 0.0612]], "relaxed_in": "r²SCAN", "starting_structure": "a calculated one from the Materials Project"}, "values": {"gap_slope_with_pressure_meV_per_GPa": 6.8, "gap_slope_with_log_volume_eV": -0.98, "least_direct_gap_slope_with_log_volume_eV": -0.92, "hydrostatic_bulk_modulus_GPa": 145}, "ground_state": {"method": "r²SCAN", "program": "dft", "energy_above_hull_meV_per_atom": 0, "band_gap_eV": 2.89, "magnetic_order": "none"}, "notes_on_the_results": {"notes": ["With 2% less and more volume (steps of 0.02 in ln V), and the shape and atoms relaxed, the pressure changes by +3.05 and −2.74 GPa, which is a bulk modulus of 145 GPa. Each 1% of volume changes a by 0.40% and c by 0.20%.", "The r²SCAN gap changes by +20 meV when squeezed and by −20 meV when stretched, so dE/d ln V is −0.98 eV and dE/dP is 6.8 meV per GPa.", "The least direct gap changes by +18 meV when squeezed and by −19 meV when stretched, so its dE/d ln V is −0.92 eV and its dE/dP is 6.3 meV per GPa.", "A slope of under 1 eV in the volume is within the method's error, so even its sign is unsure."]}, "run_times": {"this_property": ["r²SCAN relaxation in a fixed cell, 5 runs (12 atoms, 256 k-points): from 7 s (3 steps) to 14 s (4 steps) on 16 vCPUs (AMD EPYC), summing to 52 s.", "r²SCAN single point with band energies, 3 runs (12 atoms, 4×4×4 k-mesh): from 12 s (bands at 39 k-points) to 14 s (bands at 40 k-points) on 4 vCPUs (AMD EPYC), summing to 39 s.", "Together these used 16 vCPU-minutes."]}}